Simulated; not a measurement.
{"formula": "LiGdPt4", "space_group": "F-43m", "property": "plasma frequency and Fermi velocity", "method": {"name": "r²SCAN", "program": "The DFT code and BoltzTraP2 26.3.1", "known_error": "In our tests on 28 metals, its plasma frequencies missed the measured ones by 13% in the median and were mostly too high, most of all in the magnets Fe and FeSn, at 1.7 and 2.6 times the measured."}, "notes": ["BoltzTraP2 interpolated the bands from 73 irreducible k-points. The sums over the Fermi surface are at 300 K, without spin–orbit coupling. The plasma frequency is Drude's, unscreened. All electrons are taken to have one mean free path λ, which isn't calculated. Correlations that make electrons heavier are left out.", "These are the figures of the magnetic order that is given, and can change much with that order.", "The remaining notes are on the crystal's structure and ground state.", "r²SCAN can choose the wrong magnetic order in a metal."], "values": {"plasma_frequency_eV": 4.86, "rms_fermi_velocity_1e5_m_per_s": 4.6, "resistivity_times_mean_free_path_1e-16_ohm_m2": 11.0, "spin_polarisation_of_current_percent": 14}, "structure": {"cell": {"a": 7.53}, "sites": [["Li", "4a", 0, 0, 0], ["Gd", "4c", 0.25, 0.25, 0.25], ["Pt", "16e", 0.6255, 0.6255, 0.6255]], "relaxed_in": "r²SCAN", "starting_structure": "a calculated one from the Open Quantum Materials Database"}, "ground_state": {"method": "r²SCAN", "program": "dft", "energy_above_hull_meV_per_atom": 0, "magnetic_order": "ferromagnetic"}, "notes_on_the_results": {"notes": ["The mean plasma frequency is 3.66 eV for the majority spin and 3.19 eV for the minority spin, which add in squares. In these sums the two spins have 0.45 and 0.31 states per eV and atom, with root-mean-square velocities of 4.50 and 4.76 × 10⁵ m/s. With one relaxation time, the current's spin polarisation is 14%, in favour of the majority spin."]}, "run_times": {"this_property": ["r²SCAN single point with band energies, 2 runs (6 atoms, 1,024 k-points, spin-polarised): 27 s (bands at 35 k-points) and 32 s (bands at 73 k-points) on 4 vCPUs (Intel Xeon).", "r²SCAN single point with band energies (6 atoms, 1,024 k-points, bands at 320 k-points, spin-polarised): 37 s on 16 vCPUs (Intel Xeon).", "BoltzTraP2, band interpolation and Boltzmann transport, 2 runs (6 atoms, 12 bands): 12 s (73 irreducible k-points) and 18 s (35 irreducible k-points) on 4 vCPUs (AMD EPYC).", "Together these used 16 vCPU-minutes."]}}